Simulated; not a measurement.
{"formula": "Ga2MoO6", "space_group": "P4_2/mnm", "property": "refractive index and optical absorption", "method": {"name": "r²SCAN by independent particles, moved to HSE06's gap, without excitons, local fields, phonons or spin–orbit coupling", "program": "dft", "known_error": "In our tests on 54 crystals with direct gaps over 1.2 eV, it missed the refractive index measured below the gap by 3% on average, while Abbe numbers were about a quarter too high, and absorption near the edge was often only half the measured."}, "notes": ["The onsets share the error of HSE06's gap. In our tests on 31 oxides and halides of Zn, Cd, Ga, In, Ge, Sn or Sb, HSE06's gap was nearly always narrower than the measured one, by 0.55 eV on average."], "structure": {"cell": {"a": 4.58, "c": 8.853}, "sites": [["Ga", "4e", 0, 0, 0.3364], ["Mo", "2a", 0, 0, 0], ["O", "4f", 0.2986, 0.2986, 0], ["O", "8j", 0.3041, 0.3041, 0.3393]], "relaxed_in": "r²SCAN", "starting_structure": "a calculated one from the Alexandria database"}, "values": {"refractive_index_at_long_wavelengths": 2.4, "electronic_permittivity": 5.76, "refractive_index_at_589_nm": 2.55, "refractive_index_at_589_nm_by_polarisation": {"across c": 2.5, "along c": 2.65}, "birefringence_at_long_wavelengths": 0.148, "birefringence_at_589_nm": 0.15, "abbe_number": null, "onset_of_direct_absorption_at_1_per_μm_eV": 2.87, "onset_above_band_gap_eV": 0.87, "onset_of_direct_absorption_at_10_per_μm_eV": 3.53, "direct_absorption_at_589_nm_per_μm": 0, "efficiency_of_an_ideal_solar_cell_0.5_μm_thick_by_direct_absorption_percent": 4.8}, "ground_state": {"method": "r²SCAN", "program": "dft", "energy_above_hull_meV_per_atom": 72, "magnetic_order": "none"}, "notes_on_the_results": {"notes": ["Every transition is moved up by 0.99 eV, which makes the least direct gap 2.00 eV, as in HSE06. That is also its band gap.", "The transition across r²SCAN's least direct gap, at Γ, is forbidden or nearly so: its Kane energy 2|p|²/m is under 0.01 eV. The first transition at that point whose mean Kane energy is 1 eV or more lies 2.29 eV higher.", "Direct absorption that is under 1 per μm, but can still matter in a thick piece, begins at the least direct gap of 2.00 eV.", "Some polarisation reaches 1 per μm at 2.84 eV, and at 3.18 eV all of them do, a spread of 0.34 eV. By axis, it is first reached at 2.84 eV across c and 3.18 eV along c.", "Up to 9 eV, the mean ε₂, smoothed, has a peak of 16 at 4.6 eV.", "The mean index rises by 0.1448 from 656 to 486 nm, for an Abbe number of 10.7, which doesn't count, since the crystal absorbs at or near those wavelengths.", "Sunlight (AM1.5G) offers 14.6 mA/cm² above the band gap of 2.00 eV, of which a film 500 nm thick on a mirror, with no reflection at its front, absorbs 3.1. With only the radiative loss of a perfect absorber with that gap, a film's efficiency would be 4.8%.", "The remaining notes are on the crystal's structure and ground state.", "At its size, the gap in r²SCAN is typically 20 to 40% too narrow, by our tests, and can be under half the real one."]}, "run_times": {"this_property": ["HSE06 single point with band energies (18 atoms, 72 k-points, bands at 1 k-point): 25 s on 16 vCPUs (Intel Xeon).", "r²SCAN single point with independent-particle optics, 2 runs (18 atoms, 100 k-points): 11 s (1 k-point for the optics, 33 empty bands) and 3.0 min (55 empty bands) on 4 vCPUs (AMD EPYC).", "Together these used 19 vCPU-minutes."]}}